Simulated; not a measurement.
{"formula": "La4P3S", "space_group": "Cmmm", "property": "Bader charges", "method": {"name": "r²SCAN+rVV10, with Bader's analysis of the density", "program": "our DFT code", "known_error": "In our tests on over 100 crystals, our DFT code's and VASP's mean charges of an element differed by 0.01 e in the median, and by about 0.3 e at most, in perchlorates, where our DFT code's match a calculation with all the electrons."}, "notes": ["A Bader charge is not an oxidation state: in a salt it's usually smaller, and in an alloy it also counts how the atoms share the space.", "Our own script averages the atoms' charges, and gives any maximum of the density on a bond between two like atoms of a non-metal or metalloid to those atoms.", "Electrons between the atoms, as in an electride, count as an atom's unless the density has a maximum there."], "values": {"mean_charges_e": {"La": 1.69, "P": -1.77, "S": -1.45}, "mean_basin_volumes_Å3": {"La": 22.4, "P": 32.3, "S": 29.8}}, "structure": {"cell": {"a": 8.485, "b": 12.002, "c": 4.249}, "sites": [["La", "4g", 0.2539, 0, 0], ["La", "4j", 0, 0.2514, 0.5], ["P", "2c", 0.5, 0, 0.5], ["P", "4e", 0.25, 0.25, 0], ["S", "2d", 0, 0, 0.5]], "relaxed_in": "r²SCAN+rVV10", "starting_structure": "a calculated one from the Alexandria database"}, "ground_state": {"method": "r²SCAN+rVV10", "program": "our DFT code", "energy_above_hull_meV_per_atom": 2, "magnetic_order": "none"}, "run_times": {"this_property": ["Our DFT code, r²SCAN+rVV10 single point with Bader charges (8 atoms, 384 k-points): 32 s on 4 vCPUs (AMD EPYC)."]}}